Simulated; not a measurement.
{"formula": "C6H8KNO4", "space_group": "C2/c", "property": "electric field gradients and quadrupole couplings", "method": {"name": "r²SCAN+rVV10", "program": "dft", "known_error": "In our tests on 74 crystals, 83 quadrupole couplings of various elements lay typically 10% from the measured ones, and within 25% four times in five, though small ones can be far off."}, "notes": ["The gradients are for atoms at rest. Vzz is the tensor's principal value of largest size. A coupling is the size of eQVzz/h, for the isotope's tabulated quadrupole moment Q (Stone, IAEA, INDC(NDS)-0833, 2021). A site's number counts its element's sites in the structure's order.", "Our tests had no ²H, and no ¹⁴N in a molecule. Where water or a CH₃, NH₃ or NH₄ group turns, a measured coupling is an average, and can be far smaller.", "The remaining notes are on the crystal's structure and ground state.", "The gap in r²SCAN+rVV10 is typically 20 to 30% too narrow, by our tests."], "caution": "Some of these results are doubtful; see the notes after them.", "values": {"sites": {"K": {"Vzz_1e21_V_per_m2": 1.53, "asymmetry": 0.71, "isotope": "39K", "quadrupole_coupling_size_MHz": 2.23, "highest_NQR_line_MHz": 1.21}, "C1": {"Vzz_1e21_V_per_m2": 4.7, "asymmetry": 0.15}, "C2": {"Vzz_1e21_V_per_m2": 0.75, "asymmetry": 0.64}, "C3": {"Vzz_1e21_V_per_m2": 2.47, "asymmetry": 0.93}, "C4": {"Vzz_1e21_V_per_m2": -3.03, "asymmetry": 0.7}, "C5": {"Vzz_1e21_V_per_m2": 2.48, "asymmetry": 0.34}, "C6": {"Vzz_1e21_V_per_m2": 2.59, "asymmetry": 0.66}, "O1": {"Vzz_1e21_V_per_m2": 16.3, "asymmetry": 0.47, "isotope": "17O", "quadrupole_coupling_size_MHz": 10.1, "highest_NQR_line_MHz": 2.91}, "O2": {"Vzz_1e21_V_per_m2": -14.1, "asymmetry": 0.31, "isotope": "17O", "quadrupole_coupling_size_MHz": 8.74, "highest_NQR_line_MHz": 2.57}, "O3": {"Vzz_1e21_V_per_m2": 22.2, "asymmetry": 0.7, "isotope": "17O", "quadrupole_coupling_size_MHz": 13.7, "highest_NQR_line_MHz": 3.82}, "O4": {"Vzz_1e21_V_per_m2": 22.3, "asymmetry": 0.71, "isotope": "17O", "quadrupole_coupling_size_MHz": 13.8, "highest_NQR_line_MHz": 3.84}, "N": {"Vzz_1e21_V_per_m2": 2.56, "asymmetry": 0.34, "Vzz_axis": "at 31° to its shortest bond (to O)", "isotope": "14N", "quadrupole_coupling_size_MHz": 1.26, "highest_NQR_line_MHz": 1.06}, "H1": {"Vzz_1e21_V_per_m2": 2.72, "asymmetry": 0.08, "isotope": "2H", "quadrupole_coupling_size_MHz": 0.188, "highest_NQR_line_MHz": 0.145}, "H2": {"Vzz_1e21_V_per_m2": 2.78, "asymmetry": 0.03, "isotope": "2H", "quadrupole_coupling_size_MHz": 0.192, "highest_NQR_line_MHz": 0.145}, "H3": {"Vzz_1e21_V_per_m2": 2.75, "asymmetry": 0.09, "isotope": "2H", "quadrupole_coupling_size_MHz": 0.19, "highest_NQR_line_MHz": 0.147}, "H4": {"Vzz_1e21_V_per_m2": 2.81, "asymmetry": 0.04, "isotope": "2H", "quadrupole_coupling_size_MHz": 0.194, "highest_NQR_line_MHz": 0.148}, "H5": {"Vzz_1e21_V_per_m2": 2.72, "asymmetry": 0.09, "isotope": "2H", "quadrupole_coupling_size_MHz": 0.188, "highest_NQR_line_MHz": 0.145}, "H6": {"Vzz_1e21_V_per_m2": 2.73, "asymmetry": 0.03, "isotope": "2H", "quadrupole_coupling_size_MHz": 0.189, "highest_NQR_line_MHz": 0.143}, "H7": {"Vzz_1e21_V_per_m2": 2.95, "asymmetry": 0.04, "isotope": "2H", "quadrupole_coupling_size_MHz": 0.204, "highest_NQR_line_MHz": 0.155}, "H8": {"Vzz_1e21_V_per_m2": 2.87, "asymmetry": 0.06, "isotope": "2H", "quadrupole_coupling_size_MHz": 0.199, "highest_NQR_line_MHz": 0.152}}}, "structure": {"cell": {"a": 23.589, "b": 5.223, "c": 14.166, "beta": 114.64}, "sites": [["K", "8f", 0.2304, 0.0747, 0.3882], ["C", "8f", 0.047, 0.4281, 0.9188], ["C", "8f", 0.0651, 0.1077, 0.157], ["C", "8f", 0.1133, 0.0942, 0.673], ["C", "8f", 0.1246, 0.2705, 0.5133], ["C", "8f", 0.1283, 0.2726, 0.7469], ["C", "8f", 0.1441, 0.0978, 0.6005], ["O", "8f", 0.0711, 0.3907, 0.502], ["O", "8f", 0.1492, 0.3137, 0.4537], ["O", "8f", 0.2031, 0.2368, 0.1903], ["O", "8f", 0.2212, 0.0834, 0.0622], ["N", "8f", 0.1902, 0.0752, 0.117], ["H", "8f", 0.0022, 0.369, 0.9157], ["H", "8f", 0.0253, 0.0828, 0.0818], ["H", "8f", 0.0415, 0.4832, 0.3457], ["H", "8f", 0.0481, 0.1, 0.218], ["H", "8f", 0.0786, 0.2647, 0.9348], ["H", "8f", 0.0838, 0.2986, 0.1565], ["H", "8f", 0.1065, 0.2779, 0.8008], ["H", "8f", 0.1631, 0.4168, 0.7557]], "relaxed_in": "r²SCAN+rVV10", "starting_structure": "a measured one from the Crystallography Open Database"}, "ground_state": {"method": "r²SCAN+rVV10", "program": "dft", "energy_above_hull_meV_per_atom": 360, "magnetic_order": "none"}, "notes_on_the_results": {"notes": ["By Löwdin's projections, N's p orbital along the axis of Vzz holds 0.97 electrons, and the two across it 1.17 each on average. These counts move charge from anions to cations, so they compare only between sites with like neighbours, and to about 0.03 electron. In our tests such counts followed large changes of a gradient, but not always those of about 10%.", "Where the asymmetry is near 1, Vzz's sign and axis say little."]}, "run_times": {"this_property": ["r²SCAN+rVV10 single point with electric field gradients (80 atoms, 60 k-points): 29 s on 16 vCPUs (AMD EPYC).", "r²SCAN+rVV10 single point (80 atoms, 60 k-points): 40 s on 16 vCPUs (AMD EPYC).", "Together these used 18 vCPU-minutes."]}}